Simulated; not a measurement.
{"property": "core-level binding energies and their shifts (XPS)", "surface": "bare diamond(100), with symmetric dimers (2×1)", "species": "AcOH (acetic acid), adsorbed whole. 1 of its O is bonded to 1 C of the surface; 1 of its C is bonded to 1 C of the surface.", "structure_from": "r²SCAN+rVV10 in our DFT code relaxed it, after a search with a learned potential. It's the lowest structure found in which the adsorbate stays whole, but the search also met a lower product of a reaction. In that functional it lies at -2.03 eV from the clean slab and the free adsorbate.", "series": ["Core levels after adsorption of AcOH on the bare (100) faces of group IV, changing the crystal"], "slab": "The slab was cut from the bulk crystal, with 8 atomic layers and a back of H-ended dimers. The lowest 3 layers and their H are held. Here its cell has 130 C, 20 H and 2 O in all, on 1.01 nm², which makes 0.99 of the added species per nm².", "definition": "A binding energy is the energy that takes one electron out of that atom's core shell, with the other electrons relaxed and the nuclei held, as in the main line of an X-ray photoelectron spectrum (XPS). It counts from the clean face's vacuum level, with the substrate's own lines held where they are on the clean face, as spectra are aligned in practice. A measured spectrum counts from the sample's Fermi level, and so lies several eV lower, so it's the distances between the lines here, the substrate's included, that compare with one. A shift is this line less the other, so that a positive one is a higher binding energy. Its initial-state part is the change in the depth of the shell's Kohn–Sham level without a hole, and its final-state part is the rest, which is negative where the hole is better screened. Satellites, multiplets and vibrations are left out.", "method": "Plane-wave PAW DFT in VASP 6.6.1, in r²SCAN, HSE06 and PBEsol, all on that one structure, with a cutoff of 450 eV, real-space projectors, Gaussian smearing of 0.05 eV, a shifted 2×2 mesh, and the Coulomb kernel cut off across the vacuum. The PAW files are C, H and O. Each energy is the difference of two self-consistent total energies, with and without the hole (ΔSCF). The hole is spherical and has no spin, and the rest of the core is frozen. The runs have no spin. The electron leaves the slab. Our own classical correction turns the thin slab, with a hole in every cell, into a thick solid with one hole. It treats the hole as a charge in a layered dielectric (after Komsa and Pasquarello, Phys. Rev. Lett. 110, 095505, 2013), whose permittivity is the slab's own answer to a field in r²SCAN. With a hole the bands' fillings are held, with few or no empty bands, so VASP's warnings of too few bands and of their order are expected. The energy is minimised until a step gains under 3 meV, or for at most 16 steps (twice, if those still gain over 30), in PBEsol from the ground state's orbitals, and then in each other functional from the last one's. That aims at the state which grows out of the ground state, though where the hole pulls an empty level down, electrons can drift into it. HSE06 took one point of that mesh, plus r²SCAN's change from there to the whole mesh. Charges are Bader's, from critic2, and count the hole's own. They're only a rough guide to a shift, since a hole makes its atom's basin swell, and the border between two atoms of one element moves easily. So a species' gain of Bader electrons overstates what the hole draws from the slab, most of all where its atom is bonded to the surface. A bond here is a distance within about 0.4 Å of the sum of two covalent radii.", "scale": "The calculation gives only differences, so each functional is made to match one measured line of each element, which no shift depends on: O 1s at 539.9 eV in H2O gas (as given by Ozaki et al., 2016); C 1s at 290.84 eV in CH4 gas (as given by Wang and Chong, 2025).", "known_errors": "Our lab check was on bare and ended faces of Si, Ge, diamond and SiC, small organic molecules on Si and Ge, and bare III–V faces. r²SCAN missed 31 measured shifts between two lines of one element in one sample by 0.12 eV on average, or 25% of their mean size (HSE06 by 0.12 eV and PBEsol by 0.14 eV), and by 0.6 at most, and had the right sign in 24 of the 25 of 0.2 eV or more. It missed 6 distances between lines of unlike elements by 0.17 eV on average, or 0.06% (HSE06 by 0.16 eV and PBEsol by 0.24 eV), and by 0.3 at most. In a change of those from one species or surface to another it missed by 0.23 eV, or 25% of the changes' mean size. That met our own marks. On the molecules by which we chose the PAW files, r²SCAN's shifts differed on average from those of all-electron PySCF, whose whole core relaxes, by 0.03 eV for O (2%; 8 molecules; 0.05 eV in the final-state part alone) and 0.05 eV for C (1%; 10 molecules; 0.03 eV in the final-state part alone). In tests on a few insulators and semiconductors, a line moved by 0.03 eV on average and 0.16 at most with the holes twice as far apart, at the same coverage (21 holes, in PBEsol); by 0.03 eV on average and 0.10 at most with a thicker slab (9 holes, in PBEsol); by 0.01 eV on average and 0.08 at most with a finer k-mesh (15 holes, in PBEsol); by 0.03 eV on average and 0.13 at most with a cutoff of 600 eV and exact projectors (9 holes, in r²SCAN). No shift of a surface species from a free molecule was checked against measurements, and such a one also has the error of the face's vacuum level. The lines are for this coverage, and include the field of the species in the other cells. In three PBEsol tests outside metals, a quarter of the coverage moved a line by 0.14 to 0.37 eV, or 14 to 27% of the species' change to the vacuum level. A line also depends on its structure: bonds 0.02 Å shorter moved one molecule's Hf 4f by 0.22 eV.", "doubts_on_the_structure": ["With the adsorbate, r²SCAN+rVV10 has a magnetic state about 0.04 eV lower, which wasn't taken."], "substrate": {"about": "Its own lines are of a hole on one atom near the clean slab's middle, which is only 3 Å under its outermost atoms, moved by their initial-state shifts to the mean of that element's atoms there.", "binding_energy_eV": {"C 1s": {"r²SCAN": 290.95, "HSE06": 291.0, "PBEsol": 291.06}}, "standard_deviation_of_those_atoms'_levels_in_r²SCAN_eV": {"C": 0.3}, "electronic_permittivity_in_the_slab's_middle_in_r²SCAN": 6.2, "change_of_the_vacuum_level_from_the_clean_face's_in_r²SCAN_eV": 0.04}, "lines": [{"line": "O 1s", "atom": "O1", "which_is": "O in AcOH, bonded to C, and to C of the surface", "atoms_like_it_with_itself": 1, "bond_lengths_ang": {"C": [1.49], "surface C": [1.43]}, "height_over_the_clean_face's_outermost_heavy_atom_ang": 1.6, "binding_energy_eV": {"r²SCAN": 537.21, "HSE06": 537.22, "PBEsol": 537.33}, "shifts": [{"from": "free AcOH's O bonded to C", "eV": {"HSE06": -0.97, "PBEsol": -0.93}, "initial-state_part_in_r²SCAN_eV": 1.3, "final-state_part_in_r²SCAN_eV": -2.28}], "in_r²SCAN": {"bader_charge_without_and_with_the_hole_e": [-1.02, -0.61], "species'_gain_of_bader_electrons_with_the_hole": 0.43, "correction_for_the_hole's_images_already_included_eV": 2.73}}, {"line": "C 1s", "atom": "C2", "which_is": "C in AcOH, bonded to 2 O and C, and to C of the surface", "atoms_like_it_with_itself": 1, "bond_lengths_ang": {"O": [1.38, 1.49], "C": [1.51], "surface C": [1.59]}, "height_over_the_clean_face's_outermost_heavy_atom_ang": 1.7, "binding_energy_eV": {"r²SCAN": 293.02, "HSE06": 293.13, "PBEsol": 293.02}, "shifts": [{"from": "the substrate's own line", "eV": {"r²SCAN": 2.06, "HSE06": 2.13, "PBEsol": 1.96}, "initial-state_part_in_r²SCAN_eV": 1.43, "final-state_part_in_r²SCAN_eV": 0.63}, {"from": "free AcOH's C bonded to 2 O and C", "eV": {"r²SCAN": -2.24, "HSE06": -2.35, "PBEsol": -2.14}, "initial-state_part_in_r²SCAN_eV": 0.31, "final-state_part_in_r²SCAN_eV": -2.55}], "in_r²SCAN": {"bader_charge_without_and_with_the_hole_e": [1.0, -0.02], "species'_gain_of_bader_electrons_with_the_hole": 0.64, "correction_for_the_hole's_images_already_included_eV": 2.8}}, {"line": "O 1s", "atom": "O3", "which_is": "O in AcOH, bonded to H and C", "atoms_like_it_with_itself": 1, "bond_lengths_ang": {"H": [0.97], "C": [1.38]}, "height_over_the_clean_face's_outermost_heavy_atom_ang": 2.3, "binding_energy_eV": {"r²SCAN": 537.69, "HSE06": 537.65, "PBEsol": 537.7}, "shifts": [{"from": "free AcOH's O bonded to H and C", "eV": {"r²SCAN": -2.45, "HSE06": -2.5, "PBEsol": -2.44}, "initial-state_part_in_r²SCAN_eV": -0.44, "final-state_part_in_r²SCAN_eV": -2.01}], "in_r²SCAN": {"bader_charge_without_and_with_the_hole_e": [-1.2, -0.72], "species'_gain_of_bader_electrons_with_the_hole": 0.37, "correction_for_the_hole's_images_already_included_eV": 2.85}}, {"line": "C 1s", "atom": "C4", "which_is": "C in AcOH, bonded to 3 H and C", "atoms_like_it_with_itself": 1, "bond_lengths_ang": {"H": [1.08, 1.09, 1.09], "C": [1.51]}, "height_over_the_clean_face's_outermost_heavy_atom_ang": 2.5, "binding_energy_eV": {"r²SCAN": 289.76, "HSE06": 289.74, "PBEsol": 289.75}, "shifts": [{"from": "the substrate's own line", "eV": {"r²SCAN": -1.2, "HSE06": -1.26, "PBEsol": -1.31}, "initial-state_part_in_r²SCAN_eV": -2.39, "final-state_part_in_r²SCAN_eV": 1.19}, {"from": "free AcOH's C bonded to 3 H and C", "eV": {"r²SCAN": -1.82, "HSE06": -1.87, "PBEsol": -1.81}, "initial-state_part_in_r²SCAN_eV": -0.17, "final-state_part_in_r²SCAN_eV": -1.65}], "in_r²SCAN": {"bader_charge_without_and_with_the_hole_e": [0.0, -1.13], "species'_gain_of_bader_electrons_with_the_hole": 0.28, "correction_for_the_hole's_images_already_included_eV": 3.01}}, {"line": "C 1s", "atom": "C5", "which_is": "surface C bonded to 3 C, and to O of the species", "atoms_like_it_with_itself": 1, "bond_lengths_ang": {"C": [1.53, 1.54, 1.56], "species O": [1.43]}, "height_over_the_clean_face's_outermost_heavy_atom_ang": 0.1, "binding_energy_eV": {"r²SCAN": 291.55, "HSE06": 291.66, "PBEsol": 291.64}, "shifts": [{"from": "the substrate's own line", "eV": {"r²SCAN": 0.6, "HSE06": 0.66, "PBEsol": 0.58}, "initial-state_part_in_r²SCAN_eV": 0.52, "final-state_part_in_r²SCAN_eV": 0.08}], "in_r²SCAN": {"bader_charge_without_and_with_the_hole_e": [0.52, -0.48], "correction_for_the_hole's_images_already_included_eV": 2.53}}, {"line": "C 1s", "atom": "C6", "which_is": "surface C bonded to 3 C, and to C of the species", "atoms_like_it_with_itself": 1, "bond_lengths_ang": {"C": [1.53, 1.53, 1.56], "species C": [1.59]}, "height_over_the_clean_face's_outermost_heavy_atom_ang": 0.1, "binding_energy_eV": {"r²SCAN": 290.34, "HSE06": 290.44, "PBEsol": 290.48}, "shifts": [{"from": "the substrate's own line", "eV": {"r²SCAN": -0.62, "HSE06": -0.56, "PBEsol": -0.59}, "initial-state_part_in_r²SCAN_eV": -0.63, "final-state_part_in_r²SCAN_eV": 0.01}], "in_r²SCAN": {"bader_charge_without_and_with_the_hole_e": [-0.01, -0.92], "correction_for_the_hole's_images_already_included_eV": 2.56}}], "agreement_of_the_functionals": {"shifts_whose_sign_they_agree_on": 8, "shifts_whose_sign_they_disagree_on": 0, "their_mean_span": "0.10 eV, or 7% of the shifts' mean size"}, "clean_face's_top_atoms'_binding_energies_in_r²SCAN_eV": ["C bonded to 3 C, 0.0 Å deep: 289.79", "C bonded to 4 C, 0.7 Å deep: 290.90", "C bonded to 4 C, 1.7 Å deep: 290.50", "C bonded to 4 C, 1.5 Å deep: 291.21"], "structure": {"about": "In Å, with z along the outward normal. The atoms with lines are numbered, and the rest of the species and the slab's nearest atoms follow.", "cell_ang": [[10.062, 0.0, 0.0], [0.0, 10.062, 0.0], [0.0, 0.0, 21.0]], "atoms": ["O1 0.00 0.00 0.00", "C2 0.04 -1.48 0.14", "O3 1.19 -1.91 0.76", "C4 -1.09 -2.04 0.97", "C5 0.00 -0.04 -1.43", "C6 0.01 -1.60 -1.44", "H -1.12 -3.12 0.85", "H -2.05 -1.62 0.71", "H -0.87 -1.82 2.01", "H 1.96 -1.53 0.32", "C -1.24 -1.97 -2.25", "C -1.24 0.38 -2.22", "C 1.25 -1.97 -2.25", "C 1.25 0.38 -2.22", "C 2.52 -1.48 -1.59", "C -1.23 -0.77 -3.27", "C 1.24 -0.77 -3.27", "C -2.51 -1.48 -1.59", "C 2.52 -0.10 -1.57", "C -2.51 -0.10 -1.57", "C -1.25 -3.32 -3.04", "C 1.26 -3.32 -3.04", "C -1.25 1.71 -3.04", "C 1.26 1.71 -3.04", "C 0.01 -0.77 -4.13", "C 0.01 -3.32 -3.98", "C 0.01 1.71 -3.98", "C 3.78 -1.95 -2.26", "C 0.01 -5.14 -1.55", "C 1.26 -4.66 -2.23", "C -1.25 -4.66 -2.23", "C -2.51 -5.14 -1.55", "C -3.77 -1.95 -2.26", "C -1.25 3.08 -2.25"]}, "run_times": ["the ground state of a slab in VASP, in PBEsol and then r²SCAN, with its answer to a field (152 atoms): 650 s on 16 vCPUs (Intel Xeon).", "the ground state of a slab in VASP, in PBEsol and then r²SCAN and then HSE06 (152 atoms): 893 s on 16 vCPUs (AMD EPYC).", "a core hole of a slab in VASP, in PBEsol and then r²SCAN, 6 runs (152 atoms): 206 to 331 s each on 16 vCPUs (AMD EPYC, Intel Xeon).", "a core hole of a slab in VASP, in PBEsol and then r²SCAN and then HSE06, 6 runs (152 atoms): 552 to 947 s each on 16 vCPUs (AMD EPYC, Intel Xeon)."]}